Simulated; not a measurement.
{"formula": "Li2SrNpF8", "space_group": "C2", "property": "refractive index and optical absorption", "method": {"name": "r²SCAN by independent particles, moved to HSE06's gap, without excitons, local fields, phonons or spin–orbit coupling", "program": "dft", "known_error": "We have no test on magnets, and in our tests on 54 other crystals with direct gaps over 1.2 eV, it missed the refractive index measured below the gap by 3% on average."}, "notes": ["Spin–orbit coupling, which is left out, splits a partly filled f shell, and may change the gap and this spectrum markedly.", "The onsets share the error of HSE06's gap. We have no test on such magnets, and in our tests on four magnetic dioxides of actinides HSE06 missed the measured gap by 0.3 eV on average.", "Coordinates of k are in the reciprocal axes of the conventional cell.", "The remaining notes are on the crystal's structure and ground state.", "A partly filled 5f shell has several states in r²SCAN, and a calculation can end in one that is up to 0.1 eV per atom above the lowest, with another gap and another ranking of the magnetic orders.", "The ground state's moments on neptunium are the spins alone, without the orbital moments that spin–orbit coupling brings. The real moments on neptunium, and their order, may be quite different, or they may vanish.", "r²SCAN puts the filled 5f levels of neptunium too high and the empty ones too low, so the real gap may be much wider than r²SCAN's, as it was by 1.5 to 2 eV in our tests of three dioxides.", "With spin–orbit coupling a gap in r²SCAN is usually too narrow, so it needn't be nearer the real one than the gap without.", "r²SCAN can choose the wrong magnetic order, or give one to a crystal that really has none."], "caution": "Some of these results are doubtful; see the notes after them.", "values": {"refractive_index_at_long_wavelengths": 1.5, "electronic_permittivity": 2.25, "refractive_index_at_589_nm": 1.51, "refractive_index_at_589_nm_by_polarisation": {"at 11° from c": 1.5, "at 33° from a": 1.51, "along b": 1.53}, "birefringence_at_long_wavelengths": 0.026, "birefringence_at_589_nm": 0.027, "abbe_number": 77, "onset_of_direct_absorption_at_1_per_μm_eV": 4.2, "onset_above_band_gap_eV": 0.14, "onset_of_direct_absorption_at_10_per_μm_eV": 7.09, "direct_absorption_at_589_nm_per_μm": 0, "efficiency_of_an_ideal_solar_cell_0.5_μm_thick_by_direct_absorption_percent": 0.0}, "structure": {"cell": {"a": 7.388, "b": 11.366, "c": 5.216, "beta": 134.09}, "sites": [["Li", "2a", 0, 0, 0], ["Li", "2b", 0, 0.2355, 0.5], ["Sr", "2a", 0, 0.4928, 0], ["Np", "2b", 0, 0.7462, 0.5], ["F", "4c", 0.1363, 0.904, 0.8651], ["F", "4c", 0.1646, 0.3129, 0.3865], ["F", "4c", 0.2258, 0.5824, 0.5811], ["F", "4c", 0.2241, 0.6684, 0.0513]], "relaxed_in": "r²SCAN", "starting_structure": "a calculated one from the Alexandria database"}, "ground_state": {"method": "r²SCAN", "program": "dft", "energy_above_hull_meV_per_atom": 8, "magnetic_order": "ferromagnetic", "kind_of_order_is_decided_in_this_method": false}, "notes_on_the_results": {"notes": ["Every transition is moved up by 2.34 eV, which makes the least direct gap 4.06 eV, as in HSE06. That is also its band gap.", "The transition across r²SCAN's least direct gap, at the zone-boundary point k = (1, 0, −0.5), is forbidden or nearly so: its Kane energy 2|p|²/m is under 0.01 eV. No transition at that point up to 3.0 eV higher has a mean Kane energy of 1 eV.", "Some polarisation reaches 1 per μm at 4.18 eV, and each has done so by 4.31 eV. But they don't all reach it at once until 6.95 eV.", "Up to 11 eV, the mean ε₂, smoothed by 0.1 eV, has peaks of 0.63 at 7.2 eV, 1.2 at 8.7 eV, 1.0 at 9.3 eV and 0.80 at 9.8 eV.", "The shift exceeds the gap that it corrects, so the strength of the absorption near the edge is uncertain. Where that absorption is strong, the index is uncertain too, even at long wavelengths. In a magnet one shift for all transitions is crude, and those within an ion's own shell, which colour many such crystals, are missing. With Np, spin–orbit coupling could lower the edge by anything from almost nothing to about 1.2 eV, and no value from this spectrum is corrected for that. If p, d or f levels of Np form a band edge, spin–orbit coupling mixes them, which can brighten a weak or forbidden transition, though not one that parity forbids, and can shrink the spread between polarisations. r²SCAN misplaces the f levels of Np, so the transitions from or to them are unreliable.", "The remaining notes are on the crystal's structure and ground state.", "The magnetic order is undecided, since the lowest states are too close to rank with confidence."]}, "run_times": {"this_property": ["HSE06 single point with band energies, 2 runs (12 atoms, 45 k-points, bands at 6 k-points, spin-polarised): 2.4 to 3.2 min each on 16 vCPUs (AMD EPYC).", "PBEsol+U single point, 2 runs (12 atoms, 16 k-points, spin-polarised): 13 to 24 s each on 4 vCPUs (Intel Xeon).", "PBEsol+U search for the lowest filling of the orbitals (12 atoms, 16 k-points, spin-polarised, light settings): 51 s on 4 vCPUs (Intel Xeon).", "r²SCAN single point with independent-particle optics, 2 runs (12 atoms, 256 k-points, spin-polarised): 93 s (1 k-point for the optics, 35 empty bands) and 3.0 min (52 empty bands, k·p interpolation between the k-points) on 16 vCPUs.", "Together these used 2.8 vCPU-hours."]}}